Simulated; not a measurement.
{"formula": "Y2AgIn3", "space_group": "Fmmm", "property": "orbital make-up of the electronic states", "method": {"name": "r²SCAN, with Löwdin's projections of the states", "program": "our DFT code", "known_error": "In our tests on 61 crystals, our DFT code and VASP agreed within 0.05 eV on a centre and 1 point on a share nine times in ten, but another choice of orbitals often changes a share by 10 to 60% of itself, and typically moves a centre by 0.1 eV, or by 0.3 for an early metal's d and 0.7 for a metal's p."}, "notes": ["Our DFT code projects the states on free atoms' orbitals, made orthogonal by Löwdin's method, and our own script averages over energy, so counts and shares are approximate.", "A shell's centre is the mean energy of the middle 80% of its filled states, over all its element's atoms, and its marks are the means around their 10% and 90% points. Its count includes its share of the bonds, so a formally empty shell has one too.", "Energies are from the Fermi level, and states are counted down to −12 eV, or −17 for Y 4d, In 5s and In 5p. A shell may have gaps between its marks, so its centre is a mean and needn't be a level. Weight in a distant band can pull a mark far out, and the centre too.", "Densities of states are of both spins, and are converged to about 5%, except beside narrow peaks and in dips. Those at the Fermi level are averaged over about 0.1 eV, so beside a steep edge they take in its tail.", "The rest of the states lies in shells that aren't named, such as most elements' outer s, or in no orbital, as between the atoms. Most metals' empty p shells aren't projected on, so their neighbours' counts and shares take in part of that weight.", "The d shell of Y is wide enough to take in part of the neighbours' states, so its weight in the filled states and at the Fermi level can be too high.", "These states are calculated without spin–orbit coupling, which would split In 5p."], "caution": "The crystal's structure or ground state is in some doubt; see the notes after the results.", "values": {"filled_shells": {"Y 4d": {"electrons_per_atom": 2.1, "centre_eV": -1.98, "lower_mark_eV": -5.9, "upper_mark_eV": -0.2}, "Ag 4d": {"electrons_per_atom": 9.7, "centre_eV": -5.14, "lower_mark_eV": -5.7, "upper_mark_eV": -4.5}, "In 5s": {"electrons_per_atom": 1.1, "centre_eV": -6.16, "lower_mark_eV": -8.2, "upper_mark_eV": -2.7}, "In 5p": {"electrons_per_atom": 2.3, "centre_eV": -2.64, "lower_mark_eV": -6.3, "upper_mark_eV": -0.6}}, "states_at_the_fermi_level_per_eV_per_atom": 0.52, "mean_states_per_eV_per_atom_in_ranges_from_the_fermi_level": {"−1.5 to 0 eV": 0.54, "−0.3 to 0 eV": 0.52, "0 to 0.3 eV": 0.52, "0 to 1.5 eV": 0.41}, "shares_at_the_fermi_level_percent": {"Y 4d": 61, "In 5p": 29, "Ag 4d": 2, "In 5s": 2, "the rest": 6}, "states_at_the_fermi_level_per_eV_per_atom_of_its_element": {"Y 4d": 0.94, "Ag 4d": 0.077, "In 5s": 0.016, "In 5p": 0.3}}, "structure": {"cell": {"a": 7.223, "b": 9.688, "c": 16.765}, "sites": [["Y", "8f", 0.25, 0.25, 0.25], ["Y", "8g", 0.2463, 0, 0], ["Ag", "8i", 0, 0, 0.167], ["In", "8i", 0, 0, 0.3303], ["In", "16m", 0, 0.2455, 0.0851]], "relaxed_in": "r²SCAN", "starting_structure": "a calculated one from the Alexandria database"}, "ground_state": {"method": "r²SCAN", "program": "our DFT code", "energy_above_hull_meV_per_atom": 32, "magnetic_order": "ferromagnetic", "kind_of_order_is_decided_in_this_method": false}, "notes_on_the_results": {"notes": ["Within 1.5 eV of the Fermi level the density of states, per eV and atom and averaged over about 0.1 eV, is highest (0.73) at −1.40 eV. It stays above half of that from −2.53 to +0.68 eV, which reaches beyond those 1.5 eV. Within 1.5 eV of the Fermi level it is lowest (0.32) at +0.90 eV.", "The remaining notes are on the crystal's structure and ground state.", "The crystal lies 32 meV per atom above another structure of this formula, one built by analogy with a form of Y₂AgGa₃, in space group P3m1.", "The magnetic order is undecided, since the lowest states are too close to rank with confidence. DFT often gives a metal weak moments that the real one lacks, so this one's may not be real."]}, "run_times": {"this_property": ["Our DFT code, r²SCAN single point with density of states, 2 runs (12 atoms, 12×12×12 k-mesh for the density of states, spin-polarised): 2.8 min (7×7×7 k-mesh) and 3.5 min (10×10×10 k-mesh) on 16 vCPUs (Intel Xeon)."]}}